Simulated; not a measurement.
{"formula": "TiFe", "space_group": "Pm-3m", "property": "sound speeds, the Debye temperature, and rough estimates of the thermal conductivity", "method": {"name": "Christoffel's equation for sound, starting from the crystal as relaxed in r²SCAN", "program": "VASP 6.6.1", "run_in": "r²SCAN", "by_quantity": ["Debye temperature, longitudinal speed of sound, transverse speed of sound: r²SCAN, from the elastic constants"], "in_general": "The elastic constants, from strained cells in the ground state's own method, give the speeds and the Debye temperature. Cahill's model gives the conductivity of a glass, and Slack's formula a rough one for the crystal, with no scattering calculated and the anharmonicity guessed from Poisson's ratio. In our test on 51 measured crystals, with r²SCAN's elastic constants, Slack's was typically off by a factor of 2.6, either way. The ground state's own program gives the stresses. Our own scripts fit the elastic constants to them, and apply the published formulas."}, "values": {"longitudinal_sound_speed_of_a_polycrystal_in_km/s": 7.3, "shear_sound_speed_of_a_polycrystal_in_km/s": 4.16, "Debye_mean_of_the_sound_speeds_in_km/s": 4.59, "highest_sound_speed_in_any_direction_in_km/s": 7.92, "lowest_sound_speed_in_any_direction_in_km/s": 3.71, "acoustic_impedance_of_a_polycrystal_in_MRayl": 49.6, "Debye_temperature_from_the_elastic_constants_in_K": 586, "least_lattice_thermal_conductivity_at_300_K_by_Cahill's_model_in_W/(m_K)": 1.27, "lattice_thermal_conductivity_at_300_K_by_Slack's_formula_in_W/(m_K)": null}, "structure": {"cell": {"a": 2.937}, "sites": [["Ti", "1a", 0, 0, 0], ["Fe", "1b", 0.5, 0.5, 0.5]], "relaxed_in": "r²SCAN", "starting_structure": "a measured one from the Crystallography Open Database"}, "notes_on_the_results": {"notes": ["Sound, from the elastic constants by VASP's r²SCAN: in a polycrystal 7.30 km/s lengthwise and 4.16 in shear, from a bulk modulus of 206 GPa, a shear modulus of 118 GPa and a density of 6.80 g/cm³. Its acoustic impedance is 49.6 MRayl.", "The three waves' speeds in km/s are 7.92, 3.71 and 3.71 along a. Over all directions they range from 3.71 to 7.92.", "Debye temperature: 586 K, from a mean speed of 4.59 km/s, which is over the single crystal's directions and weights the slowest waves most.", "Cahill's model gives 1.27 W/(m K) at 300 K for the conductivity that its lattice would have as a glass, which is roughly the least that it could have.", "In r²SCAN it is a metal, whose electrons carry and scatter heat, so Slack's estimate is left out."]}, "run_times": {"this_calculation": ["The learned potential PET-OMat, finite-difference Hessian to precondition DFT's relaxation, 2 runs (2 atoms): 1 s each on 4 vCPUs (Intel Xeon).", "VASP, r²SCAN relaxation in a fixed cell for the elastic constants, 2 runs (2 atoms, 28×28×28 k-mesh, 1 step): 5.9 to 9.3 min each on 16 vCPUs (AMD EPYC).", "Together these used 4.1 vCPU-hours."]}}